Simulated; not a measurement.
{"formula": "KTaWO6", "space_group": "Ima2", "property": "refractive index and optical absorption", "method": {"name": "r²SCAN by independent particles, moved to HSE06's gap, without excitons, local fields, phonons or spin–orbit coupling", "program": "dft", "known_error": "In our tests on 54 crystals with direct gaps over 1.2 eV, it missed the refractive index measured below the gap by 3% on average, while Abbe numbers were about a quarter too high, and absorption near the edge was often only half the measured."}, "notes": ["If p, d or f levels of W form a band edge, spin–orbit coupling mixes them, which can brighten a weak or forbidden transition, though not one that parity forbids.", "The onsets share the error of HSE06's gap. In our tests on 35 oxides of early transition metals to which it gave over 4 eV, HSE06's gap was always wider than the measured one, mostly an edge of absorption, by 1.0 eV on average.", "Coordinates of k are in the reciprocal axes of the conventional cell.", "The remaining notes are on the crystal's structure and ground state.", "In a wide-gap oxide of Ti, V, Nb, Ta, Mo or W, the gap in r²SCAN is typically 0 to 15% below the measured edge of absorption, by our tests."], "caution": "Some of these results are doubtful; see the notes after them.", "values": {"refractive_index_at_long_wavelengths": 1.99, "electronic_permittivity": 3.96, "refractive_index_at_589_nm": 2.05, "refractive_index_at_589_nm_by_polarisation": {"along a": 2.08, "along b": 2.06, "along c": 2.01}, "birefringence_at_long_wavelengths": 0.053, "birefringence_at_589_nm": 0.063, "abbe_number": 23, "onset_of_direct_absorption_at_1_per_μm_eV": 5.04, "onset_above_band_gap_eV": 0.28, "onset_of_direct_absorption_at_10_per_μm_eV": 5.15, "direct_absorption_at_589_nm_per_μm": 0, "efficiency_of_an_ideal_solar_cell_0.5_μm_thick_by_direct_absorption_percent": 0.0}, "structure": {"cell": {"a": 7.33, "b": 10.117, "c": 7.619}, "sites": [["K", "4b", 0.25, 0.1652, 0], ["Ta", "4a", 0, 0, 0.3751], ["W", "4b", 0.25, 0.7413, 0.1554], ["O", "4b", 0.25, 0.0694, 0.3611], ["O", "4b", 0.25, 0.6774, 0.3699], ["O", "8c", 0.0691, 0.6293, 0.6852], ["O", "8c", 0.069, 0.6298, 0.051]], "relaxed_in": "r²SCAN", "starting_structure": "a calculated one from the Alexandria database"}, "ground_state": {"method": "r²SCAN", "program": "dft", "energy_above_hull_meV_per_atom": 0, "magnetic_order": "none"}, "notes_on_the_results": {"notes": ["Every transition is moved up by 1.04 eV, which makes the least direct gap 4.98 eV, as in HSE06. The band gap in HSE06 is 4.76 eV, and without phonons nothing is absorbed between the two.", "The transition across r²SCAN's least direct gap, at the zone-boundary point k = (0, 0.5, 0.5), is weak: its Kane energy 2|p|²/m is 0.23 eV, as a mean over polarisations (0.70 along a, 0.00 along b and 0.00 along c). The first transition at that point whose mean Kane energy is 1 eV or more lies 0.48 eV higher.", "The polarisations' onsets lie close together: their spread, from where one reaches 1 per μm to where all do, is 0.07 eV.", "Up to 12 eV, the mean ε₂, smoothed by 0.1 eV, has peaks of 8.5 at 6.0 eV and 2.9 at 11.0 eV.", "Spin–orbit coupling, which is left out, narrows the least direct gap by 0.07 eV, and may move the onsets by as much."]}, "run_times": {"this_property": ["HSE06 single point with band energies (18 atoms, 3×3×3 k-mesh, bands at 6 k-points): 16 s on 16 vCPUs (AMD EPYC).", "r²SCAN single point with independent-particle optics (18 atoms, 4×4×4 k-mesh, 151 bands, k·p interpolation between the k-points): 74 s on 4 vCPUs (Intel Xeon).", "r²SCAN single point with independent-particle optics (18 atoms, 4×4×4 k-mesh, 1 k-point for the optics, 53 empty bands): 34 s on 4 vCPUs (Intel Xeon).", "Together these used 11 vCPU-minutes."]}}